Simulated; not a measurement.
{"formula": "CsTl2TmCl6", "space_group": "R3", "property": "effective masses", "method": {"name": "r²SCAN+rVV10 without spin–orbit coupling or phonons, as the bare bands' conductivity masses, averaged over each edge's carriers at 300 K", "program": "Our DFT code and BoltzTraP2 26.3.1"}, "notes": ["A carrier's mass is the harmonic mean over directions.", "The distance to the next band is the least at one k-point, among the states within 0.1 eV of the edge.", "Spin–orbit coupling on its heavy atoms can change the masses markedly.", "Real 4f levels, which are left out, can lie within the gap, and then take the place of a band edge.", "Coordinates of k are in the reciprocal axes of the conventional cell.", "The remaining notes are on the crystal's structure and ground state.", "Tm is calculated as trivalent, with its 4f electrons held in the core, so their moment and levels are left out. Its PAW file is pslibrary's, regenerated with an added f projector that was set by agreement with VASP.", "Tm's empty 4f level may really lie below the conduction band, and narrow the gap.", "The gap in r²SCAN+rVV10 is usually too narrow, unless a real 4f level lies inside it.", "With spin–orbit coupling a gap in r²SCAN+rVV10 is usually too narrow, so it needn't be nearer the real one than the gap without.", "The ground state's values with spin–orbit coupling are our DFT code's without it, plus the changes that VASP finds in r²SCAN, since our DFT code can't add it with our PAW files that hold 4f electrons in the core."], "caution": "Some of these results are doubtful; see the notes after them.", "values": {"electron_mass_mₑ": 1.0, "electron_masses_by_direction_mₑ": {"in the ab plane": 1.4, "along c": 0.7}, "electron_density_of_states_mass_mₑ": 2.9, "effective_density_of_conduction_states_at_300_K_per_cm3": 1.2e+20, "conduction_bottom_at": "zone-boundary point k = (0, 0.5, 1)", "distance_to_the_next_conduction_band_eV": 0.28, "hole_mass_mₑ": 4.6, "hole_masses_by_direction_mₑ": {"in the ab plane": 3.6, "along c": 10}, "hole_density_of_states_mass_mₑ": 7.5, "effective_density_of_valence_states_at_300_K_per_cm3": 5.1e+20, "valence_top_at": "Γ", "distance_to_the_next_valence_band_eV": 0.17}, "structure": {"cell": {"a": 7.98, "c": 18.266}, "sites": [["Cs", "3a", 0, 0, 0], ["Tl", "3a", 0, 0, 0.2242], ["Tl", "3a", 0, 0, 0.7477], ["Tm", "3a", 0, 0, 0.525], ["Cl", "9b", 0.0791, 0.3743, 0.1173], ["Cl", "9b", 0.0925, 0.6903, 0.2828]], "relaxed_in": "r²SCAN+rVV10", "starting_structure": "a calculated one from the Alexandria database"}, "ground_state": {"method": "r²SCAN+rVV10", "program": "our DFT code", "energy_above_hull_meV_per_atom": 55, "magnetic_order_without_4f_moments": "none"}, "notes_on_the_results": {"notes": ["The remaining notes are on the crystal's structure and ground state.", "The crystal's relaxation moved far from the starting structure.", "The ground state's band edges weren't searched for again with spin–orbit coupling, so its gap with that may be too wide."], "on_the_method": {"known_error": "We have no test on bands as narrow as its holes', whose masses depend strongly on the functional, and whose real carriers often hop as small polarons."}}, "run_times": {"this_property": ["Our DFT code, r²SCAN+rVV10 single point with band energies (10 atoms, 3×3×3 k-mesh, bands at 30 k-points): 11 s on 4 vCPUs (AMD EPYC).", "Our DFT code, r²SCAN+rVV10 single point with band energies, 4 runs (10 atoms, 3×3×3 k-mesh): from 9 s (bands at 265 k-points) to 19 s (bands at 320 k-points) on 16 vCPUs (AMD EPYC), summing to 56 s.", "BoltzTraP2, band interpolation and Boltzmann transport (10 atoms, 4 bands, 487 irreducible k-points): 4 s on 4 vCPUs (AMD EPYC).", "Together these used 16 vCPU-minutes."]}}